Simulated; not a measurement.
{"formula": "Ba2BiFeS5", "space_group": "Pnma", "property": "relaxed structure and ground state", "method": {"name": "r²SCAN0", "program": "dft", "in_general": "The crystal is relaxed with density functional theory in a plane-wave PAW code, using r²SCAN0, a hybrid of r²SCAN with a quarter of exact exchange, with spin. DFT starts from a learned potential's guess (PET-MAD or PET-OMat) where that lies near the starting structure, and from the starting structure too where the guess goes far. A few collinear magnetic orders are tried wherever a moment survives, and the relaxation keeps the starting symmetry unless such an order lowers it. All this is at 0 K, for perfectly ordered crystals, without zero-point energy, spin–orbit coupling, a Hubbard U or long-range dispersion forces. Here r²SCAN relaxes each crystal first and searches its magnetic orders. r²SCAN0 then relaxes it again on a coarser k-mesh, and its energy is corrected to the usual mesh by the change that r²SCAN shows between the two. In HSE06, where we tested it, that leaves an error of about 2 meV per atom in an insulator, and up to 20 in a metal. Where both functionals give a crystal no moments and a gap of over 0.15 eV, and r²SCAN shows that the coarser mesh displaces its structure, that is corrected in the same way.", "caveats": ["Spin–orbit coupling, which is left out, may narrow this gap. In our tests on 266 insulators with bismuth, pooled over methods from PBE and r²SCAN to hybrids and G₀W₀, it took 0.45 eV off the gap in the median, and up to 1.7."]}, "values": {"volume_Å3_per_atom": 27.32, "density_g_per_cm3": 4.73, "formation_energy_eV_per_atom": -1.551, "band_gap_eV": 3.32, "least_direct_gap_eV": 3.41, "magnetic_order": "antiferromagnetic", "net_spin_moment_μB_per_formula_unit": 0.0, "largest_atomic_spin_moment_μB": 3.79}, "structure": {"cell": {"a": 12.23, "b": 8.928, "c": 9.007}, "sites": [["Ba", "8d", 0.1768, 0.0082, 0.1178], ["Bi", "4c", 0.4822, 0.25, 0.9717], ["Fe", "4c", 0.4044, 0.25, 0.3252], ["S", "4c", 0.0041, 0.25, 0.971], ["S", "4c", 0.2261, 0.25, 0.3817], ["S", "4c", 0.2884, 0.25, 0.8756], ["S", "8d", 0.0557, 0.5479, 0.6788]], "relaxed_in": "r²SCAN0", "starting_structure": "a measured one from the Crystallography Open Database", "before_relaxation": {"space_group": "Pnma", "cell": {"a": 12.121, "b": 8.913, "c": 8.837}, "sites": [["Ba", "8d", 0.1774, 0.0089, 0.1166], ["Bi", "4c", 0.4827, 0.25, 0.9673], ["Fe", "4c", 0.4052, 0.25, 0.3279], ["S", "4c", 0.0054, 0.25, 0.963], ["S", "4c", 0.2249, 0.25, 0.3835], ["S", "4c", 0.2854, 0.25, 0.8737], ["S", "8d", 0.0552, 0.5457, 0.6815]]}}, "measured": ["Measured at an unlisted temperature: a = 12.121 Å, b = 8.913 Å and c = 8.837 Å (Geng et al., Inorganic Chemistry, 2011; COD 4324723). The relaxed volume is 3.0% larger. In the measured cell, the relaxed fractional coordinates put every atom within 0.08 Å of its measured place."], "notes_on_the_results": {"notes": ["Relaxed Ba₂BiFeS₅: space group Pnma, 36 atoms in the primitive cell, 27.32 Å³ per atom, 4.73 g/cm³", "Neighbours: Ba has 8 S at 3.27 to 3.40 Å. Bi has 6 S (3 at 2.52 to 2.64 and 3 at 3.12 to 3.26 Å). Fe has 4 S (1 at 2.20, 1 at 2.24 and 2 at 2.29 Å) [FeS₄ tetrahedron, angles 104 to 111°]. S1 has 1 Fe at 2.20 Å and 4 Ba (2 at 3.29 and 2 at 3.30 Å). S2 has 1 Fe at 2.24 Å, 1 Bi at 3.26 Å and 4 Ba (2 at 3.27 and 2 at 3.35 Å). S3 has 1 Bi at 2.52 Å and 4 Ba (2 at 3.30 and 2 at 3.36 Å). S4 has 1 Fe at 2.29 Å, 2 Bi at 2.64 and 3.12 Å and 2 Ba at 3.34 and 3.40 Å. The shortest Bi–Fe distance is 3.32 Å and Ba–Fe 3.64 Å.", "Formation energy: −1.551 eV per atom, from bcc Ba (space group Im-3m), rhombohedral Bi (space group R-3m), ferromagnetic bcc Fe (space group Im-3m) and orthorhombic S₈ (space group Fddd).", "Magnetism: antiferromagnetic, with no net moment. Spins are opposed in all of the Fe–Fe pairs at 5.94 Å and in half at 6.26 Å. The moments within atomic spheres, whose radii are about 0.4 of each atom's shortest bond and so grow with it, are Fe ±3.79, S1 ±0.16, S2 ±0.13, S4 ±0.12 μB. r²SCAN searched the magnetic orders from ten collinear starts, and its best with opposed spins was then relaxed in r²SCAN0, as were parallel spins. In r²SCAN0 it lies 4.4 meV per Fe below them. In r²SCAN itself, the best order with opposed spins lies 11.9 meV per Fe below parallel spins.", "r²SCAN had relaxed the crystal to 27.16 Å³ per atom.", "Band gap (r²SCAN0): 3.32 eV, indirect. The least direct gap is 3.41 eV. That is in the zone of the magnetic cell, which is twice as large as the crystal's primitive cell and folds its bands. Spin–orbit coupling, which is left out, may narrow this gap. In our tests on 266 insulators with bismuth, pooled over methods from PBE and r²SCAN to hybrids and G₀W₀, it took 0.45 eV off the gap in the median, and up to 1.7. On this structure r²SCAN's gap is 1.43 eV, and its least direct gap is 1.44 eV."]}, "run_times": {"this_calculation": ["The learned potential PET-OMat, first guess at the structure, which DFT may not use (36 atoms): 11 s on 4 vCPUs (AMD EPYC).", "r²SCAN single point, 15 runs (spin-polarised): from 28 s (36 atoms, 36 k-points) to 2.9 min (72 atoms, 24 k-points) on 16 vCPUs (Intel Xeon), summing to 13 min.", "r²SCAN single point, 5 runs (36 atoms): from 22 s (8 k-points, light settings) to 43 s (8 k-points, spin-polarised, light settings) on 4 vCPUs, summing to 2.9 min.", "r²SCAN relaxation (36 atoms, 18 k-points, spin-polarised, 6 steps): 35 s on 16 vCPUs (AMD EPYC).", "r²SCAN0 single point, 2 runs (spin-polarised): 52 s (36 atoms, 4 k-points) and 78 s (72 atoms, 2 k-points) on 32 vCPUs (AMD EPYC).", "PBEsol+U single point, 2 runs (spin-polarised): 30 s (36 atoms, 4 k-points) and 47 s (72 atoms, 2 k-points) on 4 vCPUs (Intel Xeon).", "r²SCAN0 single point, 2 runs (spin-polarised): 6.9 min (36 atoms, 4 k-points) and 30 min (72 atoms, 2 k-points) on 32 vCPUs.", "r²SCAN0 relaxation, 2 runs (spin-polarised, 6 steps): 4.5 min (36 atoms, 4 k-points) and 4.5 min (72 atoms, 2 k-points) on 32 vCPUs (Intel Xeon).", "r²SCAN single point with band energies, 3 runs (72 atoms, 24 k-points, spin-polarised): from 2.4 min (bands at 17 k-points) to 4.8 min (bands at 39 k-points) on 16 vCPUs (Intel Xeon), summing to 9.7 min.", "r²SCAN0 single point with band energies (72 atoms, 2 k-points, bands at 3 k-points, spin-polarised): 12 min on 32 vCPUs (Intel Xeon).", "Together these used 39 vCPU-hours."]}}